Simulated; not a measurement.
{"formula": "HfNiRhIr", "space_group": "Pmmm", "property": "Mössbauer parameters", "of": {"nucleus": "193Ir"}, "method": {"name": "r²SCAN", "program": "dft", "known_error": "These runs use the DFT code's usual PAW data, as the ground state did."}, "notes": ["The hyperfine field rests on the calculated magnetic order, leaves out its orbital and dipolar parts, which can be as large, and isn't given as a value. It has hardly been tested at this nucleus, and may be several times off.", "Spin–orbit coupling is left out, which can move the gradients at and beside Hf and Ir. In our tests it moved some heavy elements' by next to nothing, and Bi's in Bi₂Se₃ by over half.", "The gradients are those of the magnetic state, whose order, uneven filling of the orbitals or slight distortion can give a site a gradient or an asymmetry that the structure's symmetry forbids.", "Where the asymmetry is near 1, the signs and Vzz's axis say little."], "caution": "The crystal's structure or ground state is in some doubt; see the notes after the results.", "values": {"sites": {"Ir": {"isomer_shift_mm_per_s": 0.97, "quadrupole_splitting_mm_per_s": 1.8, "Vzz_1e21_V_per_m2": 10.2, "asymmetry": 0.96, "Vzz_axis": "along a", "contact_hyperfine_field_T": null}}}, "structure": {"cell": {"a": 3.761, "b": 3.897, "c": 3.936}, "sites": [["Hf", "1a", 0, 0, 0], ["Ni", "1g", 0, 0.5, 0.5], ["Rh", "1f", 0.5, 0.5, 0], ["Ir", "1d", 0.5, 0, 0.5]], "relaxed_in": "r²SCAN", "starting_structure": "a calculated one from the Alexandria database"}, "ground_state": {"method": "r²SCAN", "program": "dft", "energy_above_hull_meV_per_atom": 15, "magnetic_order": "ferromagnetic", "kind_of_order_is_decided_in_this_method": false}, "notes_on_the_results": {"notes": ["The parameters are for atoms at rest. Velocities are for the γ ray of 73 keV. The splitting has the sign of eQVzz, for the ground level's tabulated quadrupole moment Q of +751 mb (Stone, IAEA, INDC(NDS)-0833, 2021).", "At Ir the calculation gives a contact hyperfine field of −10.4 T, counted as positive along the crystal's net spin moment.", "By Löwdin's projections in the DFT code, Ir's d orbitals hold 8.02 electrons, and dxy + dx²−y² − (dxz + dyz)/2 − dz² is −0.06, with z along the axis of Vzz. These counts move charge from anions to cations, so they compare only between sites with like neighbours, and to about 0.03 electron. A positive imbalance makes Vzz more positive, but uneven p orbitals, which aren't counted, often outweigh it.", "The isomer shift is against Ir metal, from the density at the nucleus by a straight line that is fitted to the measured shifts of 7 sites. So few sites make the known error itself unsure, and five of them are complex ions, which we calculated in salts of our own choice.", "The remaining notes are on the crystal's structure and ground state.", "The magnetic order is undecided, since the lowest states are too close to rank with confidence. DFT often gives a metal weak moments that the real one lacks, so this one's may not be real."]}, "run_times": {"this_property": ["r²SCAN single point with electric field gradients (4 atoms, 16,800 k-points, spin-polarised): 69 s on 16 vCPUs (Intel Xeon).", "r²SCAN single point with electric field gradients on a coarser k-mesh as a check (4 atoms, 6,720 k-points, spin-polarised): 93 s on 16 vCPUs (Intel Xeon).", "r²SCAN single point (4 atoms, 3,456 k-points, spin-polarised): 55 s on 16 vCPUs (AMD EPYC).", "Together these used 58 vCPU-minutes."]}}